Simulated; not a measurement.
{"formula": "Pr2Cu2O5", "space_group": "Pbam", "property": "phonon spectrum", "method": {"name": "harmonic phonons by finite displacements in r²SCAN", "program": "Our DFT code for the forces and phonopy 4.13 for the interpolation, with our own scripts for the force constants and sums", "known_error": "In our tests of r²SCAN on magnetic insulators, mostly with a U, the highest optical frequency at Γ, without any longitudinal shift, was typically 1% from the measured one and at worst 35% (17 crystals), and the entropy, which lacks the spins' part, up to 22% too low (4)."}, "notes": ["The force constants are from frozen waves at 8 distinct wavevectors, on a superlattice that is at least 7 Å across.", "The LO–TO splitting is from Born charges and ε∞ found by perturbation theory in our DFT code with PBEsol+U, on the crystal as relaxed in PBEsol+U, with a U of 7 eV on Cu, so the longitudinal modes and the highest frequency are less sure than the rest.", "The optical frequencies at Γ are without the shift of the longitudinal modes.", "On a superlattice under 10 Å across the displacements may be off by 5% or more, since it has few of the long waves on which they rest.", "The sums over the modes are given whether or not the crystal survives to each temperature, and leave out anharmonicity, thermal expansion and the spins' part.", "The sums also lack the part of the 4f electrons that are held in the core.", "An instability between the calculated wavevectors could be missed, as could a weak one to a uniform strain.", "The Debye temperature is that of a Debye spectrum with the same mean frequency, and can lie far from the usual one, which rests on the sound waves.", "The dispersion's lines are in the reciprocal axes of the conventional cell, and run from Γ up to the wave that doubles the primitive cell. A point with * is interpolated, which is least sure for the lowest branches, and can make a real mode imaginary. At ζ = 0 the longitudinal modes have their shift for that direction. On a superlattice under 10 Å across, a low mode with * can be off by half or more, as one was in our test of HfVGe.", "Wavevectors q are in the reciprocal axes of the conventional cell.", "Our tests of these vibrations against measurement had no crystal with a partly filled 4f shell in the core.", "The remaining notes are on the crystal's structure and ground state.", "Pr is calculated as trivalent, with its 4f electrons held in the core, so their moment and levels are left out. Its PAW file is pslibrary's, regenerated with an added f projector that was set by agreement with VASP.", "Pr's filled 4f level can really lie above the anions' bands, and narrow the gap greatly.", "r²SCAN can choose the wrong magnetic order, or give one to a crystal that really has none."], "caution": "The crystal's structure or ground state is in some doubt; see the notes after the results.", "structure": {"cell": {"a": 5.634, "b": 10.236, "c": 3.8}, "sites": [["Pr", "4g", 0.1595, 0.147, 0], ["Cu", "4h", 0.1944, 0.4026, 0.5], ["O", "2b", 0, 0, 0.5], ["O", "4g", 0.2215, 0.399, 0], ["O", "4h", 0.0791, 0.7095, 0.5]], "relaxed_in": "r²SCAN", "starting_structure": "a calculated one from the Materials Project"}, "values": {"has_imaginary_modes": false, "highest_frequency_cm-1": 692, "optical_frequencies_at_gamma_cm-1": [67, 70, 79, 86, 105, 123, 138, 139, 142, 144, 153, 158, 160, 162, 172, 175, 186, 189, 194, 206, 213, 217, 228, 228, 265, 277, 305, 312, 326, 328, 328, 329, 333, 334, 347, 349, 373, 374, 390, 401, 422, 453, 481, 501, 547, 547, 556, 644, 645, 651, 652], "highest_longitudinal_frequency_at_gamma_cm-1": 692, "frequencies_at_zone_boundary_cm-1": {"q = (1/2, 0, 1/2)": [34, 34, 65, 65, 119, 119, 122, 122, 140, 140, 149, 149, 161, 161, 166, 166, 178, 178, 196, 196, 198, 198, 234, 234, 256, 256, 265, 265, 270, 270, 281, 281, 301, 301, 325, 325, 327, 327, 375, 375, 422, 422, 428, 428, 476, 476, 494, 494, 507, 507, 601, 601, 621, 621], "q = (1/2, 1/2, 1/2)": [36, 36, 57, 57, 120, 120, 127, 127, 137, 137, 143, 143, 169, 169, 170, 170, 172, 172, 198, 198, 215, 215, 228, 228, 246, 246, 252, 252, 286, 286, 289, 289, 293, 293, 324, 324, 328, 328, 372, 372, 422, 422, 432, 432, 477, 477, 492, 492, 507, 507, 602, 602, 620, 620], "q = (0, 1/2, 0)": [44, 44, 49, 49, 83, 83, 83, 83, 112, 112, 144, 144, 151, 151, 161, 161, 182, 182, 184, 184, 191, 191, 208, 208, 224, 224, 256, 256, 307, 307, 323, 323, 328, 328, 333, 333, 349, 349, 373, 373, 391, 391, 416, 416, 460, 460, 530, 530, 561, 561, 644, 644, 651, 651], "q = (1/2, 1/2, 0)": [52, 52, 84, 84, 86, 86, 90, 90, 120, 120, 127, 127, 152, 152, 160, 160, 165, 165, 174, 174, 181, 181, 216, 216, 223, 223, 272, 272, 291, 291, 308, 308, 316, 316, 332, 332, 346, 346, 382, 382, 398, 398, 424, 424, 494, 494, 542, 542, 542, 542, 647, 647, 650, 650], "q = (1/2, 0, 0)": [75, 75, 78, 78, 86, 86, 92, 92, 96, 96, 136, 136, 151, 151, 160, 160, 165, 165, 174, 174, 191, 191, 206, 206, 221, 221, 270, 270, 291, 291, 308, 308, 316, 316, 332, 332, 342, 342, 382, 382, 400, 400, 425, 425, 499, 499, 528, 528, 552, 552, 647, 647, 650, 650], "q = (0, 0, 1/2)": [75, 82, 94, 96, 114, 121, 127, 135, 144, 145, 146, 148, 153, 155, 161, 165, 170, 186, 190, 198, 198, 217, 225, 227, 242, 253, 254, 257, 264, 271, 283, 297, 300, 314, 316, 325, 327, 328, 368, 377, 407, 413, 428, 457, 463, 469, 488, 489, 491, 522, 591, 613, 620, 625], "q = (0, 1/2, 1/2)": [80, 80, 100, 100, 127, 127, 128, 128, 138, 138, 147, 147, 159, 159, 162, 162, 171, 171, 208, 208, 214, 214, 220, 220, 224, 224, 261, 261, 282, 282, 285, 285, 305, 305, 324, 324, 326, 326, 373, 373, 419, 419, 428, 428, 473, 473, 484, 484, 508, 508, 602, 602, 624, 624]}, "dispersion_cm-1": {"(ζ, 0, 0)": {"ζ = 0": [0, 0, 0, 67, 70, 79, 86, 105, 123, 139, 142, 143, 145, 153, 158, 160, 162, 172, 186, 186, 189, 194, 206, 217, 227, 228, 230, 265, 288, 305, 312, 326, 328, 328, 333, 334, 347, 349, 369, 373, 374, 401, 422, 439, 470, 481, 501, 547, 556, 581, 644, 645, 651, 652], "ζ = 1/4*": [47, 48, 56, 73, 78, 82, 90, 90, 112, 118, 138, 139, 155, 157, 157, 163, 163, 172, 173, 182, 183, 197, 202, 204, 223, 232, 249, 265, 286, 304, 307, 321, 325, 325, 330, 333, 343, 346, 378, 379, 384, 400, 424, 429, 480, 503, 503, 543, 551, 570, 645, 646, 651, 651], "ζ = 1/2": [75, 75, 78, 78, 86, 86, 92, 92, 96, 96, 136, 136, 151, 151, 160, 160, 165, 165, 174, 174, 191, 191, 206, 206, 221, 221, 270, 270, 291, 291, 308, 308, 316, 316, 332, 332, 342, 342, 382, 382, 400, 400, 425, 425, 499, 499, 528, 528, 552, 552, 647, 647, 650, 650]}, "(0, ζ, 0)": {"ζ = 0": [0, 0, 0, 67, 70, 79, 86, 105, 123, 138, 139, 142, 143, 158, 160, 162, 172, 173, 175, 189, 194, 196, 206, 213, 217, 228, 231, 277, 305, 312, 315, 328, 328, 329, 333, 334, 347, 349, 373, 374, 390, 394, 420, 422, 453, 481, 507, 547, 556, 565, 644, 645, 651, 652], "ζ = 1/4*": [23, 26, 43, 60, 65, 80, 85, 105, 114, 123, 141, 144, 147, 156, 160, 162, 175, 177, 182, 187, 192, 194, 207, 210, 220, 226, 239, 271, 306, 309, 317, 328, 328, 329, 333, 333, 348, 350, 373, 374, 390, 393, 418, 419, 454, 472, 516, 541, 558, 564, 644, 645, 651, 651], "ζ = 1/2": [44, 44, 49, 49, 83, 83, 83, 83, 112, 112, 144, 144, 151, 151, 161, 161, 182, 182, 184, 184, 191, 191, 208, 208, 224, 224, 256, 256, 307, 307, 323, 323, 328, 328, 333, 333, 349, 349, 373, 373, 391, 391, 416, 416, 460, 460, 530, 530, 561, 561, 644, 644, 651, 651]}, "(0, 0, ζ)": {"ζ = 0": [0, 0, 0, 67, 70, 79, 86, 105, 123, 138, 139, 142, 143, 153, 158, 160, 172, 175, 186, 189, 191, 194, 206, 213, 217, 227, 228, 265, 277, 305, 312, 326, 328, 328, 329, 334, 347, 349, 355, 374, 390, 401, 422, 430, 453, 481, 501, 547, 547, 556, 644, 645, 651, 692], "ζ = 1/4*": [64, 65, 76, 105, 111, 111, 122, 126, 132, 136, 141, 145, 152, 158, 161, 176, 182, 183, 187, 194, 209, 215, 227, 233, 234, 236, 240, 257, 258, 266, 266, 290, 293, 305, 310, 324, 330, 356, 365, 369, 396, 423, 446, 453, 458, 469, 474, 516, 524, 532, 635, 637, 644, 648], "ζ = 1/2": [75, 82, 94, 96, 114, 121, 127, 135, 144, 145, 146, 148, 153, 155, 161, 165, 170, 186, 190, 198, 198, 217, 225, 227, 242, 253, 254, 257, 264, 271, 283, 297, 300, 314, 316, 325, 327, 328, 368, 377, 407, 413, 428, 457, 463, 469, 488, 489, 491, 522, 591, 613, 620, 625]}}, "density_of_states": {"bin_width_cm-1": 40, "percent_of_modes": [0, 5, 8, 12, 12, 9, 8, 10, 6, 4, 5, 4, 5, 3, 0, 4, 4, 0]}, "mean_frequency_cm-1": 287, "mean_frequency_by_element_cm-1": {"Pr": 131, "Cu": 229, "O": 373}, "debye_temperature_of_the_mean_frequency_K": 551, "widest_gap_cm-1": 9, "branch_groups": [{"branches": 50, "range_cm-1": [0, 581], "kinetic_energy_percent": {"O": 53, "Pr": 24, "Cu": 23}}, {"branches": 4, "range_cm-1": [590, 692], "kinetic_energy_percent": {"O": 92}}], "zero_point_energy_meV_per_atom": 53.5, "vibrational_free_energy_meV_per_atom": {"50 K": 53, "100 K": 51, "200 K": 40, "298 K": 19, "600 K": -81, "1000 K": -272}, "vibrational_entropy_J_per_K_mol_atoms": {"50 K": 1.7, "100 K": 6.3, "200 K": 15.9, "298 K": 23.6, "600 K": 39.3, "1000 K": 51.7}, "isochoric_heat_capacity_J_per_K_mol_atoms": {"50 K": 3.8, "100 K": 10.0, "200 K": 17.5, "298 K": 20.8, "600 K": 23.7, "1000 K": 24.5}, "isochoric_specific_heat_at_298_K_J_per_g_K": 0.382, "mean_on_site_force_constant_N_per_m": {"Pr": 173, "Cu": 248, "O": 152}, "rms_displacement_along_one_axis_at_298_K_Å": {"Pr": 0.076, "Cu": 0.069, "O": 0.092}, "rms_displacement_along_one_axis_at_0_K_Å": {"Pr": 0.034, "Cu": 0.038, "O": 0.059}, "rms_displacement_by_axis_at_298_K_Å": {"Pr": {"a": 0.086, "b": 0.072, "c": 0.068}, "Cu": {"a": 0.075, "b": 0.074, "c": 0.056}, "O": {"a": 0.096, "b": 0.095, "c": 0.083}}}, "ground_state": {"method": "r²SCAN", "program": "our DFT code", "energy_above_hull_meV_per_atom": 15, "magnetic_order_without_4f_moments": "antiferromagnetic"}, "notes_on_the_results": {"notes": ["The zone's boundary is listed only where a wave doubles the cell. The softest mode there has 75% of its kinetic energy on Pr and 25% on O. O moves furthest.", "The forces are those of its calculated antiferromagnetic order at 0 K.", "The remaining notes are on the crystal's structure and ground state.", "Without a U, the gap in r²SCAN of a compound with moments on an open d shell can be several times too narrow."]}, "run_times": {"this_property": ["Our DFT code, r²SCAN single point, 79 runs (spin-polarised): from 55 s (36 atoms, 128 k-points) to 9.3 min (72 atoms, 64 k-points) on 16 vCPUs (AMD EPYC), summing to 7.6 h.", "Our DFT code, PBEsol+U single point, 2 runs (36 atoms, 24 k-points, spin-polarised): 27 to 33 s each on 4 vCPUs (AMD EPYC).", "Our DFT code, PBEsol+U single point (36 atoms, 90 k-points, spin-polarised): 35 s on 16 vCPUs (AMD EPYC).", "Our DFT code, PBEsol+U search for the lowest filling of the orbitals (36 atoms, 8 k-points, spin-polarised, light settings): 13 s on 4 vCPUs (AMD EPYC).", "Our DFT code, PBEsol+U relaxation (36 atoms, 24 k-points, spin-polarised, 9 steps): 2.0 min on 16 vCPUs (AMD EPYC).", "Our DFT code, PBEsol+U single point with band energies, 4 runs (36 atoms, 90 k-points, spin-polarised): from 36 s (bands at 15 k-points) to 49 s (bands at 57 k-points) on 16 vCPUs (AMD EPYC), summing to 3.0 min.", "Our DFT code, PBEsol+U DFPT permittivity and Born charges with their ground state (36 atoms, 48 k-points, 192-point k-mesh for the field's response in a reduced basis, spin-polarised): 9.7 min on 32 vCPUs (AMD EPYC).", "phonopy, phonon spectrum and thermal properties from given force constants (18 atoms): 5 s on 4 vCPUs (AMD EPYC).", "phonopy, phonon density of states from given force constants (18 atoms): 2 s on 4 vCPUs (Intel Xeon).", "phonopy, phonon dispersion from given force constants (18 atoms): 2 s on 4 vCPUs (AMD EPYC).", "Together these used 128 vCPU-hours."]}}